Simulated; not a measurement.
{"formula": "NiRu3Ga4", "space_group": "Pmmm", "property": "electric field gradients and quadrupole couplings", "method": {"name": "r²SCAN", "program": "our DFT code", "known_error": "In our tests on 74 crystals, 83 quadrupole couplings of various elements lay typically 10% from the measured ones, and within 25% four times in five, though small ones can be far off."}, "notes": ["The gradients are for atoms at rest. Vzz is the tensor's principal value of largest size. A coupling is the size of eQVzz/h, for the isotope's tabulated quadrupole moment Q (Stone, IAEA, INDC(NDS)-0833, 2021). A site's number counts its element's sites in the structure's order.", "The gradient at Ni is less sure than the known error says. In our repeats of gradients over 0.3 × 10²¹ V/m² that passed our other checks, our DFT code's and VASP's sizes differed by over a quarter at 17 of 48 sites of Ni and 12 of 44 of Ir, against 4% of all others."], "caution": "Some of these results are doubtful; see the notes after them.", "structure": {"cell": {"a": 3.043, "b": 4.147, "c": 8.336}, "sites": [["Ni", "1a", 0, 0, 0], ["Ru", "1c", 0, 0, 0.5], ["Ru", "2r", 0, 0.5, 0.238], ["Ga", "1f", 0.5, 0.5, 0], ["Ga", "1h", 0.5, 0.5, 0.5], ["Ga", "2s", 0.5, 0, 0.2491]], "relaxed_in": "r²SCAN", "starting_structure": "a calculated one from the Alexandria database"}, "values": {"sites": {"Ni": {"Vzz_1e21_V_per_m2": -1.11, "asymmetry": 0.07, "isotope": "61Ni", "quadrupole_coupling_size_MHz": 4.36, "highest_NQR_line_MHz": 2.18}, "Ru1": {"Vzz_1e21_V_per_m2": 0.62, "asymmetry": 0.3, "isotope": "101Ru", "quadrupole_coupling_size_MHz": 6.95, "highest_NQR_line_MHz": 2.05}, "Ru2": {"Vzz_1e21_V_per_m2": 0.43, "asymmetry": 0.97, "isotope": "101Ru", "quadrupole_coupling_size_MHz": 4.8, "highest_NQR_line_MHz": 1.28}, "Ga1": {"Vzz_1e21_V_per_m2": 7.47, "asymmetry": 0.4, "Vzz_axis": "along b", "isotope": "69Ga", "quadrupole_coupling_size_MHz": 30.9, "highest_NQR_line_MHz": 15.9}, "Ga2": {"Vzz_1e21_V_per_m2": 2.41, "asymmetry": 0.98, "isotope": "69Ga", "quadrupole_coupling_size_MHz": 9.97, "highest_NQR_line_MHz": 5.73}, "Ga3": {"Vzz_1e21_V_per_m2": 2.38, "asymmetry": 0.58, "Vzz_axis": "along c", "isotope": "69Ga", "quadrupole_coupling_size_MHz": 9.82, "highest_NQR_line_MHz": 5.18}}}, "ground_state": {"method": "r²SCAN", "program": "our DFT code", "energy_above_hull_meV_per_atom": 3, "magnetic_order": "none"}, "notes_on_the_results": {"notes": ["By Löwdin's projections, Ga1's p orbital along the axis of Vzz holds 0.73 electrons, and the two across it 0.77 each on average; Ga2's p orbital along the axis of Vzz holds 0.70 electrons, and the two across it 0.72 each on average; Ga3's p orbital along the axis of Vzz holds 0.73 electrons, and the two across it 0.74 each on average. These counts move charge from anions to cations, so they compare only between sites with like neighbours, and to about 0.03 electron. In our tests an imbalance of under 0.2 electron followed the gradient poorly.", "At Ni, Ru1 and Ru2, a coarser mesh of k-points may change the gradient by up to a quarter, or by 0.04 × 10²¹ V/m² where it is small.", "Where the asymmetry is near 1, Vzz's sign and axis say little."]}, "run_times": {"this_property": ["Our DFT code, r²SCAN single point with electric field gradients, 2 runs (8 atoms): 15 s (1,836 k-points) and 26 s (3,724 k-points) on 16 vCPUs (AMD EPYC).", "Our DFT code, r²SCAN single point (8 atoms, 800 k-points): 33 s on 4 vCPUs (AMD EPYC).", "Together these used 13 vCPU-minutes."]}}